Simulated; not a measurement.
{"formula": "ScNiRhIn", "space_group": "F-43m", "property": "orbital make-up of the electronic states", "method": {"name": "r²SCAN, with Löwdin's projections of the states", "program": "our DFT code", "known_error": "In our tests on 61 crystals, our DFT code and VASP agreed within 0.05 eV on a centre and 1 point on a share nine times in ten, but another choice of orbitals often changes a share by 10 to 60% of itself, and typically moves a centre by 0.1 eV, or by 0.3 for an early metal's d and 0.7 for a metal's p."}, "notes": ["Our DFT code projects the states on free atoms' orbitals, made orthogonal by Löwdin's method, and our own script averages over energy, so counts and shares are approximate.", "A shell's centre is the mean energy of the middle 80% of its filled states, over all its element's atoms, and its marks are the means around their 10% and 90% points. Its count includes its share of the bonds, so a formally empty shell has one too.", "Energies are from the Fermi level, and states are counted down to −12 eV, or −17 for Sc 3d, In 5s and In 5p. A shell may have gaps between its marks, so its centre is a mean and needn't be a level. Weight in a distant band can pull a mark far out, and the centre too.", "Densities of states are of both spins, and are converged to about 5%, except beside narrow peaks and in dips. Those at the Fermi level are averaged over about 0.1 eV, so beside a steep edge they take in its tail.", "The rest of the states lies in shells that aren't named, such as most elements' outer s, or in no orbital, as between the atoms. Most metals' empty p shells aren't projected on, so their neighbours' counts and shares take in part of that weight.", "The d shell of Sc is wide enough to take in part of the neighbours' states, so its weight in the filled states and at the Fermi level can be too high.", "These states are calculated without spin–orbit coupling, which would split In 5p."], "caution": "The crystal's structure or ground state is in some doubt; see the notes after the results.", "values": {"filled_shells": {"Sc 3d": {"electrons_per_atom": 1.8, "centre_eV": -2.51, "lower_mark_eV": -5.3, "upper_mark_eV": -0.5}, "Ni 3d": {"electrons_per_atom": 8.9, "centre_eV": -2.04, "lower_mark_eV": -3.1, "upper_mark_eV": -1.3}, "Rh 4d": {"electrons_per_atom": 8.5, "centre_eV": -2.66, "lower_mark_eV": -4.1, "upper_mark_eV": -1.4}, "In 5s": {"electrons_per_atom": 1.2, "centre_eV": -6.69, "lower_mark_eV": -8.1, "upper_mark_eV": -2.6}, "In 5p": {"electrons_per_atom": 2.5, "centre_eV": -3.26, "lower_mark_eV": -5.3, "upper_mark_eV": -0.7}}, "states_at_the_fermi_level_per_eV_per_atom": 0.74, "mean_states_per_eV_per_atom_in_ranges_from_the_fermi_level": {"−1.5 to 0 eV": 0.58, "−0.3 to 0 eV": 0.48, "0 to 0.3 eV": 0.74, "0 to 1.5 eV": 0.55}, "shares_at_the_fermi_level_percent": {"Ni 3d": 33, "Rh 4d": 24, "Sc 3d": 17, "In 5p": 16, "In 5s": 1, "the rest": 9}, "states_at_the_fermi_level_per_eV_per_atom_of_its_element": {"Sc 3d": 0.5, "Ni 3d": 0.98, "Rh 4d": 0.7, "In 5s": 0.036, "In 5p": 0.48}}, "structure": {"cell": {"a": 6.334}, "sites": [["Sc", "4a", 0, 0, 0], ["Ni", "4c", 0.25, 0.25, 0.25], ["Rh", "4d", 0.75, 0.75, 0.75], ["In", "4b", 0.5, 0.5, 0.5]], "relaxed_in": "r²SCAN", "starting_structure": "a calculated one from the Open Quantum Materials Database"}, "ground_state": {"method": "r²SCAN", "program": "our DFT code", "energy_above_hull_meV_per_atom": 54, "magnetic_order": "ferromagnetic", "kind_of_order_is_decided_in_this_method": false}, "notes_on_the_results": {"notes": ["Within 1.5 eV of the Fermi level the density of states, per eV and atom and averaged over about 0.1 eV, is highest (1.73) at the lower end of that range. Within 1.5 eV of the Fermi level it is lowest (0.24) at the upper end of that range.", "The remaining notes are on the crystal's structure and ground state.", "The magnetic order is undecided, since the lowest states are too close to rank with confidence. DFT often gives a metal weak moments that the real one lacks, so this one's may not be real."]}, "run_times": {"this_property": ["Our DFT code, r²SCAN single point with density of states (4 atoms, 10×10×10 k-mesh, 18×18×18 k-mesh for the density of states, spin-polarised): 35 s on 4 vCPUs (AMD EPYC)."]}}